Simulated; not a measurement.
{"property": "formation energy and charge levels of a defect in a 2D semiconductor or insulator", "host": "monolayer antimonene (buckled honeycomb)", "formula": "Sb", "defect": "Ge on a site of Sb", "symbol": "Ge_Sb", "series": ["Atoms on a site of Sb, in monolayer antimonene, with what is put in changing", "Monolayers with Ge on the site of an atom, with the host changing"], "method": "Plane-wave PAW DFT in our DFT code, on a free-standing monolayer that repeats only in its plane, with no symmetry and no vibrations. r²SCAN+rVV10 made 67 rough relaxations in a cell of 24 sites at one k-point, from different sites, remade bonds, random moves and net spins, and from the lowest neutral shapes among 120 relaxations in a learned potential. The search had no starts from the learned potential PET-MAD. In 3,051 other cases its starts gave a neutral form over 0.1 eV (4% of a typical gap) below the other first starts' in 1.0%, and such a form of another defect in 2.4%. That test covered only neutral states. r²SCAN+rVV10 relaxed the lowest few at each charge in the main cell of 72 sites at Γ, and HSE06, which has no dispersion here, relaxed the lowest few of those, and each charge's shape at the next. r²SCAN+rVV10 also tried HSE06's lowest. rev-vdW-DF2 relaxed only r²SCAN+rVV10's lowest, or failing that HSE06's. Each of these three functionals has its own lattice, which is held. Forces were brought under 0.025 eV/Å. The charges from −2 to +2 were tried. The screened hybrid is a single point on HSE06's structure. It is r²SCAN with a share of exact exchange that follows the sheet's calculated screening, from 7% at short range to 100% at long range. Spin–orbit coupling is only in the values that name it, which are single points with any moment along the normal. Each listed charge's lowest state in the main cell was tested by our DFT code's search for lower electronic states. A charged cell is corrected to a lone defect by our own form of the dielectric-slab correction (after Komsa and others, Phys. Rev. X 4, 031044), with r²SCAN+rVV10's static polarisabilities and the far atoms' potentials.", "lab_check_and_known_error": "This kind missed its lab check for levels, sites and ionisation energies, and passed it for the type of doping. The levels were measured by tunnelling in Mo and W dichalcogenides on substrates, while these sheets are free, and are themselves uncertain by 0.1 to 0.35 eV. With spin–orbit shifts added, HSE06's one-electron levels missed 21 measured depths by 0.30 eV on average (14% of the gap, against a mark of 10%), mostly by being shallower, and ordered 87% of clearly different pairs rightly. Its charge transition levels missed 12 by 0.29 eV (15%), the screened hybrid's by 0.27 (14%), and both ordered only 55% rightly. HSE06 had the measured type of doping in 24 of 26 cases, and the site, shape or spin in 10 of 14, some of them measured on thicker crystals, and two hosts' ionisation energies missed by 3% on average. Before doubtful measurements were set aside those were 25 of 29, 10 of 15 and, for three hosts, 6%. No formation energy was checked against a measurement. In r²SCAN+rVV10, and mostly in Mo and W dichalcogenides, a cell about twice as large moved formation energies and levels by 0.02 eV on average (under 1% of the mean energy or gap), though a shallow carrier's can move by 0.2. In that functional VASP repeated 49 formation energies to 0.02 eV on average (0.7% of their mean size), and 99 levels to under 0.01 eV (0.3% of the gap). In 59 cases from across this kind, a search with three times the starts found an HSE06 state that was over 0.1 eV lower (4% of a typical gap) at 10 of 195 charges, by up to 0.85 eV, though at none in a Mo or W dichalcogenide.", "definitions": "A defect counts as named while its guests stay near their sites and no other atom leaves its own by most of a bond. Other defects of the same atoms, such as swaps, weren't searched in full. Charge transition levels are thermodynamic, between the lowest shapes and spins found at each charge, and include the weakly screened energy of charging a sheet in vacuum. Of the band gaps, only the screened hybrid's and G₀W₀'s have that energy too, so a level just beyond another method's edge (a negative depth) can be inside a free sheet's gap. The screened hybrid's depths can be a few tenths of an eV too large, as its gap is mostly wider than G₀W₀'s and lacks spin–orbit coupling. A substrate or a dielectric would narrow the gap, and make donors and acceptors shallower. A carrier spreads over the cell if its mean weight on the outer half of the atoms is over 60% of that on all. A charge that is only such a carrier isn't counted, and a method that doesn't hold a charge has no value for its levels. A defect that is positive at mid-gap acts as a donor, and one that is negative as an acceptor, while a neutral one may still be a deep trap. There two charges are given where a level lies within 0.1 eV, and a neutral defect's spread carrier counts as given up. The screening length is 2π times the in-plane polarisability. One-electron levels are Kohn–Sham eigenvalues above that method's valence band, aligned by the far atoms with no charge correction. They're among the ten bands on either side of the last filled one, less those that spread over the cell. Without spin or spin–orbit coupling each holds two electrons. HSE06's solid reservoirs have r²SCAN+rVV10's cells, which are scaled to its own minimum unless they hold layers, chains or molecules. In a limit that is rich in one of the host's elements, the monolayer sets the other's, and no further compound is considered. A method in which the monolayer is unstable against its elements has no such limits. Heights count from the bent sheet, and nearest atoms are in Å from the defect's middle, with z along the normal. Moments are Hirshfeld's. A small v is a vacancy.", "notes": ["At the charge +2, r²SCAN+rVV10 didn't hold a further hole at the defect.", "At the charge -2, r²SCAN+rVV10 didn't hold a further electron at the defect."], "host_values": {"lattice_constants_Å": {"HSE06": [4.08], "r²SCAN+rVV10": [4.071], "rev-vdW-DF2": [4.098]}, "bonds_in_HSE06_Å": {"Sb–Sb": [2.85]}, "band_gap_eV": {"HSE06": 1.8, "screened hybrid": 2.53, "r²SCAN+rVV10": 1.5, "rev-vdW-DF2": 1.22, "r²SCAN+rVV10 with spin–orbit coupling": 1.23, "G₀W₀ from r²SCAN, on HSE06's structure": 2.48}, "valence_band_from_the_vacuum_eV": {"HSE06": -5.24, "screened hybrid": -5.63, "r²SCAN+rVV10": -5.07, "rev-vdW-DF2": -4.96, "r²SCAN+rVV10 with spin–orbit coupling": -4.8}, "static_screening_length_in_r²SCAN+rVV10_Å": 31.1}, "formation_energy_when_neutral_eV": {"from diamond-structure Ge and solid Sb (R-3m)": {"HSE06": 0.99, "r²SCAN+rVV10": 0.95, "rev-vdW-DF2": 0.87}, "with Sb from the monolayer itself": {"HSE06": 1.04, "r²SCAN+rVV10": 1.14, "rev-vdW-DF2": 1.06}}, "charge_with_the_Fermi_level_at_mid_gap": {"HSE06": "0", "screened hybrid": "0", "r²SCAN+rVV10": "0", "rev-vdW-DF2": "0 or -1"}, "charges_stable_within_the_gap": {"HSE06": [0, -1], "screened hybrid": [1, 0, -1]}, "charge_transition_levels": [{"transition": "(+1/0)", "from_the_vacuum_eV": {"HSE06": -5.31, "screened hybrid": -5.4, "r²SCAN+rVV10": -5.35, "rev-vdW-DF2": -5.26, "r²SCAN+rVV10 with spin–orbit coupling": -5.33}, "above_the_valence_band_eV": {"HSE06": -0.07, "screened hybrid": 0.23, "r²SCAN+rVV10": -0.28, "rev-vdW-DF2": -0.3, "r²SCAN+rVV10 with spin–orbit coupling": -0.53}, "below_the_conduction_band_eV": {"HSE06": 1.87, "screened hybrid": 2.3, "r²SCAN+rVV10": 1.78, "rev-vdW-DF2": 1.52, "r²SCAN+rVV10 with spin–orbit coupling": 1.76}}, {"transition": "(0/-1)", "from_the_vacuum_eV": {"HSE06": -4.19, "screened hybrid": -4.2, "r²SCAN+rVV10": -4.21, "rev-vdW-DF2": -4.31, "r²SCAN+rVV10 with spin–orbit coupling": -4.21}, "above_the_valence_band_eV": {"HSE06": 1.05, "screened hybrid": 1.43, "r²SCAN+rVV10": 0.87, "rev-vdW-DF2": 0.64, "r²SCAN+rVV10 with spin–orbit coupling": 0.59}, "below_the_conduction_band_eV": {"HSE06": 0.75, "screened hybrid": 1.1, "r²SCAN+rVV10": 0.64, "rev-vdW-DF2": 0.58, "r²SCAN+rVV10 with spin–orbit coupling": 0.64}}], "agreement_of_the_methods": "HSE06, r²SCAN+rVV10 and rev-vdW-DF2 agree on the sign of the formation energy from the elements, and span 0.12 eV, or 12% of the largest. HSE06, screened hybrid, r²SCAN+rVV10 and rev-vdW-DF2 agree on its charge at mid-gap, though a level lies close to there. From the vacuum, the 4 functionals' (+1/0) levels span 0.14 eV, or 8% of HSE06's gap. From the vacuum, the 4 functionals' (0/-1) levels span 0.12 eV, or 7% of HSE06's gap.", "states": [{"charge": 1, "method": "HSE06", "net_spin_μB": 0, "structure": "One Ge lies 1.07 Å inwards from a site of Sb, with 3 Sb at 2.61 Å. The sheet bends by 0.3 Å across the cell.", "Bader_charges_e": ["Ge +0.01"], "one_electron_levels_in_the_gap_eV": {"HSE06": ["0.65: empty, 60% on Sb, 40% on Ge", "1.59: empty, 92% on Sb, 8% on Ge"], "r²SCAN+rVV10 with spin–orbit coupling": ["0.05 (×2): empty", "1.05 (×2): empty"]}, "charge_correction_eV": 0.62, "nearest_atoms": ["Ge 0.00 0.00 -0.47", "Sb 2.20 -1.26 -1.09", "Sb 0.00 2.54 -1.05", "Sb -2.20 -1.26 -1.09", "Sb 2.08 3.51 0.65", "Sb 4.08 0.04 0.62", "Sb -4.08 0.04 0.61", "Sb -2.09 3.51 0.62", "Sb -1.99 -3.57 0.57", "Sb 2.00 -3.58 0.56"]}, {"charge": 0, "method": "HSE06", "net_spin_μB": 1, "structure": "One Ge lies 0.58 Å inwards from a site of Sb, with 3 Sb at 2.67 Å. The sheet bends by 0.2 Å across the cell.", "largest_moments_μB": ["Ge 0.45", "Sb 0.13", "Sb 0.13", "Sb 0.13"], "Bader_charges_e": ["Ge -0.02"], "one_electron_levels_in_the_gap_eV": {"HSE06": ["1.06: down, empty, 65% on Sb, 35% on Ge"], "r²SCAN+rVV10 with spin–orbit coupling": ["0.46: empty"]}, "nearest_atoms": ["Ge 0.00 0.00 0.07", "Sb 0.00 2.43 -1.03", "Sb -2.11 -1.21 -1.02", "Sb 2.10 -1.21 -1.04", "Sb -4.05 0.01 0.67", "Sb -2.01 -3.51 0.66", "Sb 2.03 3.50 0.65", "Sb -2.04 3.50 0.66", "Sb 4.05 0.01 0.64", "Sb 2.02 -3.51 0.64"]}, {"charge": -1, "method": "HSE06", "net_spin_μB": 0, "structure": "One Ge lies on a site of Sb, with 3 Sb at 2.76 Å.", "Bader_charges_e": ["Ge +0.01"], "one_electron_levels_in_the_gap_eV": {"HSE06": ["0.31: filled, 66% on Sb, 34% on Ge"], "r²SCAN+rVV10 with spin–orbit coupling": ["0.06 (×2): filled"]}, "charge_correction_eV": 0.63, "nearest_atoms": ["Ge 0.00 0.00 0.87", "Sb 0.00 2.24 -0.74", "Sb 1.94 -1.11 -0.74", "Sb -1.93 -1.11 -0.74", "Sb -2.03 -3.48 0.84", "Sb 2.03 -3.48 0.84", "Sb -2.00 3.49 0.85", "Sb 2.00 3.49 0.85", "Sb 4.03 -0.01 0.85", "Sb -4.03 -0.01 0.84"]}], "lowest_neutral_shapes_of_the_search": [{"method": "r²SCAN+rVV10, roughly, in the small cell", "above_the_lowest_eV": 0.0, "net_spin_μB": 1, "structure": "One Ge lies 0.54 Å inwards from a site of Sb, with 3 Sb at 2.66 Å."}, {"method": "r²SCAN+rVV10, roughly, in the small cell", "above_the_lowest_eV": 1.19, "net_spin_μB": 1, "structure": "One Sb lies 0.56 Å outwards and 1.13 Å sideways from a site of Sb, with 1 Ge at 2.58 Å and 2 Sb at 2.88 and 2.97 Å. From it, that site's other neighbours are 1 Sb at 4.41 Å. One Ge lies 0.28 Å inwards and 1.35 Å sideways from a site of Sb, with 3 Sb at 2.58, 2.72 and 2.77 Å. From it, that site's other neighbours are 1 Sb at 4.28 Å. Those two sites are 2.86 Å apart. The sheet bends by 0.3 Å across the cell."}, {"method": "r²SCAN+rVV10, roughly, in the small cell", "above_the_lowest_eV": 1.31, "net_spin_μB": 1, "structure": "One Sb lies 0.53 Å outwards and 1.11 Å sideways from a site of Sb, with 1 Ge at 2.72 Å and 2 Sb at 2.79 and 2.97 Å. From it, that site's other neighbours are 1 Sb at 4.36 Å. One Ge lies 0.95 Å inwards and 0.30 Å sideways from a site of Sb, with 3 Sb at 2.64, 2.70 and 2.72 Å. Those two sites are 2.85 Å apart. Of the host's atoms, these have drawn together: Sb–Sb from 4.07 to 2.99 Å. Of the host's atoms, these have drawn apart: Sb–Sb from 2.86 to 4.31 Å. The sheet bends by 0.4 Å across the cell."}], "run_times": ["r²SCAN+rVV10 single point in our DFT code (24 atoms): 11 s on 4 vCPUs (AMD EPYC).", "r²SCAN+rVV10 rough relaxations of the search, up to eight in turn, in our DFT code, 15 runs (24 atoms): 36 to 1,910 s each on 4 vCPUs (AMD EPYC 9755).", "relaxations with a learned potential, and not DFT (24 atoms): 7 s on one shared H100.", "r²SCAN+rVV10 single point in our DFT code, 5 runs (72 atoms): 31 to 152 s each on 16 vCPUs (AMD EPYC, AMD EPYC 9755).", "r²SCAN+rVV10 relaxation in our DFT code, 8 runs (72 atoms): 159 to 661 s each on 16 vCPUs (AMD EPYC 9755).", "HSE06 single point in our DFT code (72 atoms): 15 s on one H200.", "HSE06 relaxation in our DFT code, 7 runs (72 atoms): 13 to 29 s each on one H100.", "HSE06 search for a lower electronic state in our DFT code, 3 runs (72 atoms): 25 to 34 s each on one H100.", "r²SCAN+rVV10 search for a lower electronic state in our DFT code, 3 runs (72 atoms): 245 to 317 s each on 16 vCPUs (AMD EPYC 9755, Intel Xeon Platinum 8488C).", "screened hybrid single point in our DFT code (72 atoms): 30 s on one H200.", "screened hybrid single point with a search for a lower electronic state in our DFT code, 3 runs (72 atoms): 43 to 90 s each on one H100.", "rev-vdW-DF2 single point in our DFT code (72 atoms): 29 s on 16 vCPUs (AMD EPYC).", "rev-vdW-DF2 relaxation with a search for a lower electronic state in our DFT code, 3 runs (72 atoms): 106 to 283 s each on 16 vCPUs (AMD EPYC 9755).", "r²SCAN+rVV10 spin–orbit single point in our DFT code (72 atoms): 15 s on one H200.", "r²SCAN+rVV10 spin–orbit single point with a search for a lower electronic state in our DFT code, 3 runs (72 atoms): 12 to 35 s each on one H100."]}